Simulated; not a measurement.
{"formula": "NbVS4", "space_group": "Cmm2", "property": "relaxed structure and formation energy", "method": {"name": "r²SCAN+rVV10", "program": "dft", "known_error": "On layered crystals in our tests, it missed measured formation enthalpies by 0.08 eV per atom and volumes by 1.9% on average. Its competing phases and elements may have used any of our builds. Put on one zero, their energies agreed within 0.13 meV per atom in nine of ten, but about one magnetic run in fifty ended in another state."}, "notes": ["A learned potential took the relaxation's first steps, and DFT finished it. No distortion of lower symmetry was looked for, except any that an order of spins or orbitals brings, so the crystal may be unstable against one.", "The hull is built from a list of measured and predicted phases of these elements, in the same method. Most of those were relaxed by a learned potential and then loosely by DFT, which in a few left the potential's cell as it was.", "In our tests the cohesive energies of 22 transition metals missed by 0.4 eV per atom on average, and a compound carries its elements' errors in proportion.", "A label such as S1 counts that element's sites, in the structure's order.", "The formation energy is relative to bcc Nb, bcc V and orthorhombic S₈.", "Its gap is called direct or indirect in the zone of the magnetic cell, which is twice as large as the crystal's primitive cell and folds its bands.", "Without a U, the gap in r²SCAN+rVV10 of a compound with moments on an open d shell can be several times too narrow.", "r²SCAN+rVV10 can choose the wrong magnetic order, or give one to a crystal that really has none."], "caution": "Some of these results are doubtful; see the notes after them.", "values": {"formation_energy_eV_per_atom": -1.127, "energy_above_hull_meV_per_atom": 43, "cohesive_energy_eV_per_atom": 5.13, "band_gap_eV": 0.41, "gap_is_direct": false, "least_direct_gap_eV": 0.59, "density_g_per_cm3": 3.96, "volume_Å3_per_atom": 19.02, "magnetic_order": "antiferromagnetic", "kind_of_order_is_decided_in_this_method": true, "net_moment_μB_per_formula_unit": 0.0, "dimensions_of_bonding": 2, "is_polar": true, "nearest_neighbours_Å": {"V–S": 2.39, "Nb–S": 2.44}, "neighbours": {"Nb": "6 S (2 at 2.44 and 4 at 2.46 Å), 4 V (2 at 3.25 and 2 at 3.27 Å) and 2 Nb at 3.28 Å [NbS₆ trigonal prism]", "V": "6 S (2 at 2.39 and 4 at 2.40 Å), 4 Nb (2 at 3.25 and 2 at 3.27 Å) and 2 V at 3.28 Å [VS₆ trigonal prism]", "S1": "2 V at 2.40 Å and 1 Nb at 2.44 Å", "S2": "1 V at 2.39 Å and 2 Nb at 2.46 Å"}, "lowest_mixture_of_other_formulas": [{"formula": "NbVS5", "space_group": "P2_1/m", "share_of_atoms": 0.518, "formation_energy_eV_per_atom": -1.025, "structure_is_by_analogy": true}, {"formula": "Nb4VS8", "space_group": "P6_3/mmc", "share_of_atoms": 0.301, "formation_energy_eV_per_atom": -1.393, "structure_is_from": "the Materials Project"}, {"formula": "V5S8", "space_group": "C2/m", "share_of_atoms": 0.181, "formation_energy_eV_per_atom": -1.218, "structure_is_from": "the Materials Project"}], "energy_above_that_mixture_meV_per_atom": 43}, "structure": {"cell": {"a": 3.28, "b": 12.338, "c": 5.639}, "sites": [["Nb", "2a", 0, 0, 0], ["V", "2b", 0, 0.5, 0.5026], ["S", "4e", 0, 0.1222, 0.6604], ["S", "4e", 0, 0.3754, 0.1777]], "relaxed_in": "r²SCAN+rVV10", "before_relaxation": {"source": "a calculated one from the Open Quantum Materials Database", "space_group": "Cmm2", "cell": {"a": 3.273, "b": 18.438, "c": 5.663}, "sites": [["Nb", "2a", 0, 0, 0], ["V", "2b", 0, 0.5, 0.4979], ["S", "4e", 0, 0.0816, 0.6554], ["S", "4e", 0, 0.4156, 0.1774]]}}, "notes_on_the_results": {"notes": ["In a separate calculation of its elastic constants at 0 K, a strain lowered the structure's energy, so it came out mechanically unstable. These values are for it undistorted.", "The crystal's relaxation moved far from the starting structure.", "Through its 6 S, Nb shares edges with 2 Nb and 4 V. Through its 6 S, V shares edges with 4 Nb and 2 V.", "The strongest bonds, judged by their lengths, form layers, and the shortest contact between those is S–S at 3.50 Å.", "Another structure of this formula, one from OQMD in space group Amm2, is level with the crystal, and has nearly the same volume."]}, "run_times": {"relaxation_and_ground_state": ["The learned potential PET-OMat, first guess at the structure, which DFT may not use (6 atoms): 11 s on 4 vCPUs (AMD EPYC).", "r²SCAN+rVV10 single point, 8 runs (6 atoms): from 10 s (360 k-points, light settings) to 21 s (384 k-points, spin-polarised, light settings) on 4 vCPUs (AMD EPYC), summing to 2.1 min.", "r²SCAN+rVV10 single point, 12 runs (spin-polarised, light settings): from 8 s (12 atoms, 120 k-points) to 27 s (24 atoms, 96 k-points) on 16 vCPUs (AMD EPYC), summing to 3.2 min.", "r²SCAN+rVV10 relaxation, 5 runs (spin-polarised): from 13 s (6 atoms, 360 k-points, 5 steps) to 24 s (6 atoms, 750 k-points, 4 steps) on 16 vCPUs (AMD EPYC), summing to 86 s.", "r²SCAN+rVV10 single point with band energies, 3 runs (12 atoms, 375 k-points, spin-polarised): from 15 s (bands at 23 k-points) to 31 s (bands at 121 k-points) on 16 vCPUs (AMD EPYC), summing to 61 s.", "Together these used 99 vCPU-minutes."]}}